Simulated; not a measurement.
{"formula": "Cs2AgInCl6", "space_group": "Fm-3m", "property": "the gap in a hybrid made for molecules, with unscreened exchange at long range", "method": {"name": "a long-range corrected hybrid, starting from the crystal as relaxed in r²SCAN+rVV10", "program": "dft", "settings": {"hybrid": "CAM-B3LYP"}, "run_in": "CAM-B3LYP", "as_run": ["The DFT code calculated the crystal as relaxed in r²SCAN+rVV10, with no atom moved, in CAM-B3LYP, which has 19% exact exchange at short range and 65% at long range, with parameters fitted to molecules."], "in_general": "CAM-B3LYP (Yanai et al., 2004) and LC-ωPBE (Vydrov and Scuseria, 2006) lack a crystal's screening. Spin–orbit coupling and zero-point motion are left out. Allowing for those, in our tests CAM-B3LYP's gaps were 1 to 3 eV too wide in semiconductors and main-group oxides, and LC-ωPBE's 4 to 5, reaching 5 and 7 with partly filled d shells. CAM-B3LYP was within about 1 eV in alkali halides and alkaline-earth fluorides. The DFT code gives the levels and the moments. Our own scripts find the band edges, taking levels between the k-mesh's points from a like hybrid of shorter range."}, "notes": ["The DFT code calculated the crystal as relaxed in r²SCAN+rVV10, with no atom moved, in CAM-B3LYP, which has 19% exact exchange at short range and 65% at long range, with parameters fitted to molecules."], "values": {"band_gap_by_CAM-B3LYP_in_eV": 5.14}, "structure": {"cell": {"a": 10.423}, "sites": [["Cs", "8c", 0.25, 0.25, 0.25], ["Ag", "4a", 0, 0, 0], ["In", "4b", 0.5, 0.5, 0.5], ["Cl", "24e", 0.2576, 0, 0]], "relaxed_in": "r²SCAN+rVV10", "starting_structure": "a measured one from the Crystallography Open Database"}, "notes_on_the_results": {"notes": ["Band gap (CAM-B3LYP): 5.14 eV, direct, at Γ. r²SCAN+rVV10's own gap is 1.54 eV, and direct."]}, "run_times": {"this_calculation": ["CAM-B3LYP single point (10 atoms, 3×3×3 k-mesh): 13 s on 16 vCPUs (AMD EPYC).", "The DFT code, double-range-separated hybrid single point with band energies (10 atoms, 3×3×3 k-mesh, bands at 2 k-points): 25 s on 16 vCPUs (AMD EPYC).", "Together these used 10 vCPU-minutes."]}}